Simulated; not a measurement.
{"formula": "Li4UO5", "space_group": "I4/m", "property": "point defect", "of": {"defect": "Co on U's site"}, "method": {"name": "r²SCAN supercell at one k-point, searched from several starting structures in PBEsol, relaxed in VASP, given its energies by single points in our DFT code, corrected for its size, and set against HSE06's band edges", "program": "VASP 6.6.1 for the supercells' structures, with our DFT code for their energies, our DFT code for the band edges and the permittivity, and pydefect 0.10.1 for the correction", "known_error": "Twenty-nine levels of Ti to Cu, nearly all in tetrahedral semiconductors, were 0.2 eV from measured ones on average, but both in gaps of over 3.5 eV were 0.8 too high; formation energies were 0.5 eV off for Schottky and Frenkel pairs, nearly all in halides, and a like calculation of neutral oxygen vacancies was 0.8 eV off. All those tests but the oxygen vacancies' had VASP's energies for the supercells, and not our DFT code's. The cells weren't relaxed again in our DFT code, which would usually change the energies only slightly. A capture's relaxation and emission peak are more sensitive to that."}, "notes": ["Charges from +1 to −4 were calculated, in a supercell of 80 atoms whose images lie 9.5 Å apart. There, at one mean-value k-point, away from Γ, VASP relaxed 31 defect structures with PBEsol, and then, with r²SCAN, the best at each charge that the defect held. A relaxation stops, often at its first step in the second functional, once it is predicted to gain under 4 meV more in the first or 8 meV in the second, and that gain is counted. One that runs out of steps may have up to 50 meV left. The size correction (after Kumagai and Oba) uses a static permittivity of 13 to 22 by axis.", "The remaining notes are on the crystal's structure and ground state.", "Where empty 5f levels set the gap, that in r²SCAN can be far narrower than a hybrid functional's, and we haven't tested it against measurement.", "With spin–orbit coupling a gap in r²SCAN is usually too narrow, so it needn't be nearer the real one than the gap without."], "caution": "Some of these results are doubtful; see the notes after them.", "values": {"host_band_gap_eV": 4.03, "stable_charges": [1, 0, -1, -2, -3], "transition_levels": [{"charges": "+1/0", "above_valence_band_eV": 1.09, "below_conduction_band_eV": 2.94}, {"charges": "0/-1", "above_valence_band_eV": 1.1, "below_conduction_band_eV": 2.94}, {"charges": "-1/-2", "above_valence_band_eV": 1.91, "below_conduction_band_eV": 2.13}, {"charges": "-2/-3", "above_valence_band_eV": 2.95, "below_conduction_band_eV": 1.08}], "formation_energy_with_fermi_level_at_valence_band_top_eV": {"+1": 2.2, "0": 3.29, "-1": 4.38, "-2": 6.29, "-3": 9.24}, "formation_energy_with_fermi_level_in_mid_gap_eV": 2.26, "growth_for_these_energies": {"favours_the_defect": "most", "chemical_potentials_from_elements_at_0_K_eV": {"Co": -2.22, "U": -11.28}, "in_equilibrium_with": ["O₂ gas at 1000 K and 1 bar", "solid Li₆UO₆ from the Materials Project", "solid LiCoO₂ from the Materials Project"]}, "unpaired_electrons": {"+1": 4, "0": null, "-1": 4, "-2": 3, "-3": 2}, "capture_of_a_carrier": {"charge_before": -1, "captures": "electron", "zero_phonon_line_eV": 2.13, "relaxation_energy_eV": 0.9, "mean_phonon_energy_meV": 66, "huang_rhys_factor": 13.6, "classical_barrier_to_nonradiative_capture_eV": 0.41, "emission_peak_if_radiative_eV": 1.22, "emission_width_at_300_K_eV": 0.62}}, "structure": {"cell": {"a": 6.689, "c": 4.44}, "sites": [["Li", "8h", 0.1854, 0.4191, 0], ["U", "2a", 0, 0, 0], ["O", "2b", 0, 0, 0.5], ["O", "8h", 0.0868, 0.7112, 0]], "relaxed_in": "r²SCAN", "starting_structure": "a calculated one from the Materials Project"}, "ground_state": {"method": "r²SCAN", "program": "our DFT code", "energy_above_hull_meV_per_atom": 0, "magnetic_order": "none"}, "notes_on_the_results": {"notes": ["Aligned by the mean electrostatic potential, HSE06's valence-band top lies 0.79 eV below r²SCAN's, and its conduction-band bottom 0.89 eV above r²SCAN's, whose gap is 2.36 eV with the supercell's settings. These values leave out spin–orbit coupling, which narrows the ground state's gap by 0.42 eV. Unless it is said below, a deep level stays put while those edges move, so its depth changes by that edge's shift.", "The formation energies and levels are from single points in our DFT code with r²SCAN, at the same k-point, on the structures that VASP relaxed: the perfect cell's and the defect's at charges of +1, 0, −1, −2 and −3. The elements' energies are our DFT code's too, as the chemical potentials are. The structures, the spins, the orbitals that decide which states count and the relaxation that follows a capture are VASP's. So are r²SCAN's own gap and band edges above, and the energy by which the perfect crystal traps a carrier, which therefore compares only roughly with the energies here. Any other structure's energy is VASP's, plus the two codes' difference at the nearest of those charges.", "At a charge of −3, with two unpaired electrons and 92% of the atoms' spin on one Co, it has 6 O at 1.92 to 2.34 Å, where U had 6 O at 2.02 to 2.22 Å. At a charge of −2, with three unpaired electrons and 78% of the atoms' spin on one Co, it has 6 O at 1.81 to 2.28 Å, where U had 6 O at 2.02 to 2.22 Å. At a charge of −1, with four unpaired electrons and 65% of the atoms' spin on one Co, it has 6 O at 1.81 to 2.27 Å, where U had 6 O at 2.02 to 2.22 Å. At a charge of 0, with three unpaired electrons and 58% of the atoms' spin on one Co, it has 6 O at 1.80 to 2.08 Å, where U had 6 O at 2.02 to 2.22 Å. At a charge of +1, with four unpaired electrons and 62% of the atoms' spin on one Co, it has 6 O at 1.70 to 2.24 Å, where U had 6 O at 2.02 to 2.22 Å, and lies 0.3 Å off the site, and 2 O atoms have moved 0.7 Å towards the defect's site, and two O have formed a bond of 1.45 Å.", "At a charge of −1 the defect can capture an electron from the conduction-band bottom, which frees 2.13 eV. The atoms then move, by 1.2 amu^½ Å in mass-weighted distance, and give 0.90 eV to phonons, so the emission peaks at 1.22 eV. Of that relaxation, 0.41 eV is the correction for the cell's size, mostly for the ions' polarisation beyond it. The motion and its forces are only those within the cell. By the forces that set off that motion, the phonons' mean energy is 66 meV, and so the Huang–Rhys factor is 14. That makes the band 0.58 eV wide at half its height in the cold, and 0.62 eV at 300 K. The two states' parabolas cross 0.41 eV up, which is the classical barrier to capture without light. Any error in HSE06's gap passes into these energies. Stiff modes rule the phonons' mean energy, so the Huang–Rhys factor is a lower bound. This isn't the light of a transition within Co's own d or f shells, which wasn't calculated. The electron is taken from its band's edge, though by this method it first traps itself in this crystal, by 0.80 eV, which would lower the zero-phonon line by as much. In our tests in GaN, this method's emission peaks were 0.15 to 0.9 eV too low.", "At a charge of −4 at least one starting structure didn't settle, or rearranged the whole cell, and is left out. Where Co has a partly filled d or f shell, its levels are less sure, since r²SCAN misplaces such a shell. The spin isn't settled, since with five unpaired electrons the charge of 0 lies only about 0.03 eV higher than with three. Much of the conduction-band bottom lies on U, whose 5f levels r²SCAN misplaces, so the defect's levels are less sure than usual.", "O₂ is taken as no richer than at 1000 K and 1 bar, and all else is at 0 K. With the Fermi level less than 0.95 eV below the conduction-band bottom its energy is below zero, so it would form until it had pushed the Fermi level back.", "The size correction reaches 2.0 eV, so the energy at a charge of −3 is less sure. The charge 0 is stable by only 0.01 eV, which is within this method's error, so it may not be stable at all. Only the nearest neighbours are listed, so longer bonds may be left out. HSE06 often makes so wide a gap too narrow, by a few tenths of an eV or, in the widest, by over 2 eV, so levels may lie further from one edge or both than is given, and one just inside the true gap may be missed. The edges' error also passes into the formation energies of charged states, and of those with a shallow or localised carrier.", "The remaining notes are on the crystal's structure and ground state.", "Learned potentials relaxed some other structures of this formula and put them higher, and DFT didn't calculate them, so one may still be lower."]}, "run_times": {"this_property": ["Our DFT code, r²SCAN single point, 7 runs: from 4 s (10 atoms, 96 k-points) to 4.5 min (80 atoms, 1 k-point, spin-polarised, charged cell) on 4 vCPUs, summing to 16 min.", "Our DFT code, HSE06 single point with band energies (10 atoms, 5×5×5 k-mesh, bands at 5 k-points): 42 s on 16 vCPUs (AMD EPYC).", "Our DFT code, r²SCAN single point with band energies (10 atoms, 7×7×7 k-mesh, bands at 4 k-points): 9 s on 4 vCPUs (AMD EPYC).", "Our DFT code, r²SCAN DFPT Γ-point phonons, permittivity and Born charges with their ground state (10 atoms, 160 k-points, 640-point k-mesh for the field's response in a reduced basis, 1,024-point k-mesh for the sum of the electric susceptibility): 1.9 min on 16 vCPUs (AMD EPYC).", "pydefect, finite-size charge corrections, 34 runs: 2 to 4 s each on 4 vCPUs, summing to 71 s.", "Its runs, timed or not, include those on the perfect crystal, and any on an element, but not those behind its hull of competing phases."]}}